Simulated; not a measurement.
{"formula": "CoAu3Al6", "space_group": "P3m1", "property": "optical response and colour of a metal", "method": {"name": "r²SCAN", "program": "dft", "known_error": "In our tests on 21 metals, its reflectance near 633 nm missed the measured one by 4 percentage points in the median, but by 19 to 28 in copper, TiN and AuAl₂, and in an earlier test by 38 in VN."}, "notes": ["The spectrum is that of independent particles, without local fields or spin–orbit coupling. The free electrons' damping isn't calculated, but taken as 0.1 eV. The transitions between bands are smeared by 0.1 eV, and their lifetimes, which would smooth peaks and dips, are left out.", "A reflectance is a flat surface's at normal incidence, and the colour is that of its mirror reflection in daylight. They and ε are means over polarisations. The film is free-standing and has that mean ε, and the sunlight is AM1.5G. The sphere is far smaller than the wavelength, and a value for a range is a mean over photon energy.", "r²SCAN puts the filled d bands of Au too high, so any transitions from them begin too low, in a true metal by some tenths of an eV.", "The lowest plasmon is taken as the first energy at which ε₁ rises through zero with an ε₂ under 2, or under 5 if that zero is sharp. The strongest peak of energy loss can lie far higher. Over 8 eV ε₁ often grazes zero, so the plasmon can be many eV wide, and another zero could have counted. Its energy hasn't been tested against measurement.", "The remaining notes are on the crystal's structure and ground state.", "r²SCAN puts the magnetic metals Cr, Fe and Co too low in energy beside many of their compounds, so one that has been made can seem unstable, most of all where that element is among its competing phases."], "structure": {"cell": {"a": 4.234, "c": 10.481}, "sites": [["Co", "1a", 0, 0, 0], ["Au", "1a", 0, 0, 0.4777], ["Au", "1b", "1/3", "2/3", 0.1561], ["Au", "1b", "1/3", "2/3", 0.6707], ["Al", "1a", 0, 0, 0.2356], ["Al", "1a", 0, 0, 0.7744], ["Al", "1b", "1/3", "2/3", 0.3968], ["Al", "1b", "1/3", "2/3", 0.9113], ["Al", "1c", "2/3", "1/3", 0.0317], ["Al", "1c", "2/3", "1/3", 0.578]], "relaxed_in": "r²SCAN", "starting_structure": "a guess, made by putting other elements into another crystal's structure, and relaxing or resizing it with learned potentials"}, "values": {"unscreened_plasma_energy_of_free_electrons_eV": 4.71, "least_unscreened_plasma_energy_over_polarisations_eV": 2.89, "polarisation_of_plasmon_and_onset": "across c", "lowest_plasmon_eV": 16.88, "interband_onset_eV": null, "reflectance_percent": {"450 nm": 54, "550 nm": 54, "633 nm": 51, "650 nm": 51}, "permittivity_at_633_nm": {"ε1": 8.1, "ε2": 24}, "interband_ε2": {"0.5 eV": 22, "0.75 eV": 19, "1 eV": 25, "1.25 eV": 21, "1.5 eV": 19, "2 eV": 24, "3 eV": 20, "5 eV": 7.8}, "colour_CIELAB": {"L*": 78, "a*": -2, "b*": -1, "C*": 2}, "sunlight_absorbed_by_an_opaque_piece_percent": 44, "daylight_through_a_10_nm_film_percent": 18, "width_of_hyperbolic_range_eV": 0.08, "absorption_of_a_small_sphere_in_water_um2_per_um3": {"400 to 700 nm": 11, "700 to 1350 nm": 5.9}, "mean_interband_ε2_from_800_to_2500_nm": 21}, "ground_state": {"method": "r²SCAN", "program": "dft", "energy_above_hull_meV_per_atom": 72, "magnetic_order": "none"}, "notes_on_the_results": {"notes": ["The free electrons' plasma energy is 4.71 eV (5.4 across c and 2.9 along c). The plasmon is given for light polarised across c, where the crystal conducts best. That polarisation's ε₁ first rises through zero at 1.44 eV, but with an ε₂ of 16 that is too damped to count as a plasmon. The lowest zero that is sharp, or has little loss, is the plasmon at 16.88 eV.", "Up to 8 eV, the mean ε₂ of the transitions between bands has local peaks of 25 at 1.0 eV and 25 at 2.3 eV. For light polarised across c, the ε₂ of the transitions between bands is already over 1 at 0.3 eV, the lowest energy that is looked at, so no onset is given. A clear window, in which it stays under 1 just above the plasmon, is looked for only where the plasmon lies under 5 eV.", "At 633 nm, by axis, ε is 6.9 + 18i across c and 10 + 36i along c. Depending on the polarisation, it reflects 47% across c and 60% along c, a contrast of 12 points by the unrounded values.", "The absorption of a small sphere of it in water has no strong, clear peak between 0.5 and 5 eV, but rises to 66 μm² per μm³ by 5 eV. The sphere's plasmon needs ε₁ near −3.5 and a small ε₂.", "From 0.68 eV to 0.76 eV the crystal is hyperbolic: ε₁ is negative for one polarisation and positive for another, and in both larger in size than ε₂. The loss matters least at 0.72 eV, where ε is −31 + 25i across c and 24 + 22i along c. Its lower end is set by the positive ε₁, and just beyond it ε is 19 + 20i along c. Its upper end is set by the negative ε₁, and just beyond it ε is −24 + 24i across c."]}, "run_times": {"this_property": ["r²SCAN single point with independent-particle optics (10 atoms, 450 k-points, 101 bands, k·p interpolation between the k-points): 78 s on 4 vCPUs (AMD EPYC)."]}}